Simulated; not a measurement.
{"formula": "Mg5SnCl12", "space_group": "C2/m", "property": "relaxed structure and formation energy", "method": {"name": "r²SCAN+rVV10", "program": "dft", "known_error": "On layered crystals in our tests, it missed measured formation enthalpies by 0.08 eV per atom and volumes by 1.9% on average. Its competing phases and elements may have used any of our builds. Put on one zero, their energies agreed within 0.13 meV per atom in nine of ten, but about one magnetic run in fifty ended in another state."}, "notes": ["A learned potential took the relaxation's first steps, and DFT finished it. No distortion of lower symmetry was looked for, except any that an order of spins or orbitals brings, so the crystal may be unstable against one.", "The values with spin–orbit coupling rest on a further run, with no atom moved. All the others leave it out.", "The hull is built from a list of measured and predicted phases of these elements, in the same method. Most of those were relaxed by a learned potential and then loosely by DFT, which in a few left the potential's cell as it was.", "A label such as Mg1 counts that element's sites, in the structure's order.", "The formation energy is relative to hcp Mg, grey Sn and Cl₂ molecules.", "Our list of phases has no other structure of this formula, so none was compared.", "The gap of a halide in r²SCAN+rVV10 is typically 25 to 35% too narrow, by our tests."], "caution": "Some of these results are doubtful; see the notes after them.", "structure": {"cell": {"a": 6.451, "b": 11.172, "c": 11.848, "beta": 100.45}, "sites": [["Mg", "2a", 0, 0, 0], ["Mg", "4g", 0, 0.3334, 0], ["Mg", "4h", 0, 0.1667, 0.5], ["Sn", "2d", 0, 0.5, 0.5], ["Cl", "4i", 0.1699, 0, 0.6242], ["Cl", "4i", 0.3726, 0, 0.1156], ["Cl", "8j", 0.1292, 0.1663, 0.8865], ["Cl", "8j", 0.2272, 0.3142, 0.6243]], "relaxed_in": "r²SCAN+rVV10", "before_relaxation": {"source": "a calculated one from the Alexandria database", "space_group": "C2/m", "cell": {"a": 6.533, "b": 11.319, "c": 13.374, "beta": 90.05}, "sites": [["Mg", "2a", 0, 0, 0], ["Mg", "4g", 0, 0.3332, 0], ["Mg", "4h", 0, 0.1667, 0.5], ["Sn", "2d", 0, 0.5, 0.5], ["Cl", "4i", 0.1289, 0, 0.6088], ["Cl", "4i", 0.3336, 0, 0.1001], ["Cl", "8j", 0.1667, 0.1666, 0.9001], ["Cl", "8j", 0.1858, 0.3144, 0.6088]]}}, "values": {"formation_energy_eV_per_atom": -2.026, "energy_above_hull_meV_per_atom": 35, "cohesive_energy_eV_per_atom": 3.6, "band_gap_eV": 3.7, "density_g_per_cm3": 2.63, "volume_Å3_per_atom": 23.32, "magnetic_order": "none", "formation_energy_with_spin_orbit_eV_per_atom": -2.024, "band_gap_with_spin_orbit_eV": 3.65, "dimensions_of_bonding": 2, "is_polar": false, "nearest_neighbours_Å": {"Mg–Cl": 2.5, "Sn–Cl": 2.8}, "neighbours": {"Mg1 and Mg2": "6 Cl at 2.52 to 2.54 Å [MgCl₆ octahedron, angles 85 to 95°]", "Mg3": "6 Cl at 2.50 Å [MgCl₆ octahedron, angles 84 to 98°]", "Sn": "6 Cl at 2.80 Å [SnCl₆ octahedron, angles 84 to 96°]", "Cl1 and Cl4": "2 Mg at 2.50 Å (96° apart) and 1 Sn at 2.80 Å", "Cl2 and Cl3": "3 Mg at 2.52 to 2.54 Å"}, "shortest_distances_of_other_pairs_Å": {"Mg–Mg": 3.72, "Mg–Sn": 3.72}, "lowest_mixture_of_other_formulas": [{"formula": "MgCl2", "space_group": "R-3m", "share_of_atoms": 0.833, "formation_energy_eV_per_atom": -2.229, "structure_is_from": "the Materials Project"}, {"formula": "SnCl2", "space_group": "Pnma", "share_of_atoms": 0.167, "formation_energy_eV_per_atom": -1.218, "structure_is_from": "the Materials Project"}], "energy_above_that_mixture_meV_per_atom": 35}, "notes_on_the_results": {"notes": ["Through their 6 Cl, Mg1 and Mg2 each share edges with 6 Mg. Through its 6 Cl, Mg3 shares edges with 3 Mg and 3 Sn. Through its 6 Cl, Sn shares edges with 6 Mg.", "The strongest bonds, judged by their lengths, form layers, and the shortest contact between those is Cl–Cl at 3.67 Å.", "No moments survive from a start with parallel spins.", "Whether the band gap is direct is left open, since the calculated cell is nearly 3 copies of a smaller one, whose bands it folds together."]}, "run_times": {"relaxation_and_ground_state": ["The learned potential PET-MAD, first guess at the structure, which DFT may not use (18 atoms): 11 s on 4 vCPUs (AMD EPYC).", "r²SCAN+rVV10 single point (18 atoms, 24 k-points, spin-polarised): 7 s on 16 vCPUs (Intel Xeon).", "r²SCAN+rVV10 single point (18 atoms, 18 k-points): 9 s on 4 vCPUs (Intel Xeon).", "r²SCAN+rVV10 relaxation, 3 runs (18 atoms): from 7 s (24 k-points, 2 steps) to 16 s (108 k-points, 2 steps) on 16 vCPUs (Intel Xeon), summing to 33 s.", "r²SCAN+rVV10 single point with band energies, 2 runs (18 atoms, 24 k-points): 11 s (bands at 26 k-points) and 18 s (bands at 78 k-points) on 16 vCPUs.", "r²SCAN+rVV10+SOC single point with band energies (18 atoms, 18 k-points, bands at 12 k-points): 10 s on 16 vCPUs (Intel Xeon).", "Together these used 22 vCPU-minutes."]}}